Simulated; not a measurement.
{"title": "Ligand exchange on a hydrogen-ended face, on Si₀.₅Ge₀.₅(100)-(2×1), with one H on each dimer atom: ZrCl₄ binds at Si–H and loses Cl as HCl", "sort": "ligand exchange on a hydrogen-ended face", "process": "Steps of this sort occur in a precursor's half-cycle of atomic layer deposition. These molecules and this surface are one of many combinations that were calculated for comparison, and need not be a working process.", "equation": "Si–H* + ZrCl₄ → Si–ZrCl₃* + HCl", "notation": "A star marks what is bound to the surface.", "surface": "Si₀.₅Ge₀.₅(100)-(2×1), with one H on each dimer atom", "molecules": ["ZrCl₄, zirconium tetrachloride", "HCl, hydrogen chloride"], "series": [{"series": "on several surfaces: ZrCl₄ binds at X–H and loses Cl as HCl", "what_changes": "the surface", "here": "Si₀.₅Ge₀.₅(100)-(2×1), with one H on each dimer atom"}, {"series": "on Si₀.₅Ge₀.₅(100)-(2×1), with one H on each dimer atom: MCl₄ binds at Si–H and loses Cl as HCl", "what_changes": "the central atom M", "here": "Zr"}, {"series": "on Si₀.₅Ge₀.₅(100)-(2×1), with one H on each dimer atom: ZrL₄ binds at Si–H and loses L as HL", "what_changes": "the ligand L", "here": "Cl"}], "method": {"slab": "The slab was cut from the bulk crystal, with 7 atomic layers and an H-capped back. The lowest 2 layers and their H are held. The cell has r²SCAN+rVV10's own lattice constants. The alloy is one random arrangement, with each layer half Ge and every dimer Si–Ge, whereas Ge gathers at a real face. For this record DFT relaxed all but the 32 held atoms of the slab's 80 (Ge₂₈Si₂₈H₂₄), in a periodic cell of 11.07 by 11.07 Å at 90° (1.22 nm²) that is 27.5 Å high.", "dft": "Plane-wave PAW DFT in our DFT code, with a cutoff of 510 eV (around which the plane waves fade out), a 2×2 mesh of k-points shifted from Γ by 0.5 and 0.5 of a step, Gaussian smearing of 0.01 eV and a dipole correction. Each gas is one molecule in a box, at the same cutoff. Structures were converged on r²SCAN+rVV10's own forces, to 0.03 eV/Å unless a doubt says otherwise, by our optimiser, in which a learned potential only chooses the next point. Each energy is then a single point with a search for lower electronic states, magnetic ones included. The values in HSE06-D3(BJ), rev-vdW-DF2, RPBE and ωB97M-V are such single points on r²SCAN+rVV10's structures, and not those methods' own minima or saddles. RPBE has no dispersion term, so can put a state that dispersion binds, as it does a large adsorbed molecule, far too high.", "search": "Paths were searched with the potential PET-MAD (PET-MAD-S 1.6, learned from r²SCAN without spin), with D3(BJ) added. From 6 choices of reacting atoms it relaxed 221 poses with the bonds half made, tried to climb from 32 of them to saddles, and drove the bonds from 20 other starts, and found 52 paths, repeats included. The choices were of these sorts: at a SiH bonded to three Ge, with that group's own hydrogen; at a SiH bonded to two Ge and one Si, with that group's own hydrogen; at a SiH bonded to one Ge and two Si, with that group's own hydrogen. A second learned potential made 133 further searches for saddles and relaxed 200 poses of the adsorbed gas. 9 of the lowest paths were then tried in DFT. The record gives one that runs downhill from the gas if there is one, and otherwise the lowest, preferring those without side reactions. Each saddle has a negative curvature in DFT, and was followed down on both sides. A lower path, or another reaction altogether, may exist. Any barrier between the gas and the path's start wasn't searched for in DFT.", "clusters": "A value “on a cluster” is the slab's in ωB97M-V, plus the named method's less ωB97M-V's on H10Cl4Ge3SiZr, which is cut from each structure around the reacting atoms, with H on its 8 cut bonds. A gas is its own cluster. Those runs are our DFT code's, all-electron and scalar-relativistic, with the functionals in x2c-TZVPPall with added diffuse functions, and with no counterpoise correction. CCSD(T) is on restricted Hartree–Fock orbitals, with a frozen core and frozen natural orbitals, in x2c-TZVPPall, and MP2 adds the step to x2c-QZVPPall with diffuse functions, without extrapolating. Whatever the cluster leaves out, such as most of a molecule's binding by dispersion, stays the hybrid's. As a test of the cut, the change from r²SCAN+rVV10 to ωB97M-V in the barrier differs by 0.02 eV between cluster and slab, or 1% of that value.", "zero_point_terms": "They are harmonic, from the vibrations of 11 atoms at and around the reacting bonds, with all the others held. Each is for r²SCAN+rVV10's own states, and needn't suit a method whose value is between others.", "warnings": "The optimiser's points go through the program's interface for dynamics, which can warn of a trajectory's energy whenever the search jumps to an unrelated structure. A real change of electronic state at a given structure shows against its single point, and is then listed as a doubt."}, "known_errors": ["This sort of step hasn't been checked against measurements. Where 17 of our saddles' energies from the gas were set against experiments, mostly for small molecules on silicon and metals, r²SCAN+rVV10 was off by 0.38 eV on average (70% of their mean size), and too low in 16. On the same structures the error was 0.30 eV (55%) in rev-vdW-DF2, 0.28 eV (51%) in RPBE.", "In 97 random steps of this kind, searched with one potential, a second search with twice the tries found a path more than 0.1 eV lower, or one with no barrier, in 16, where barriers averaged 0.9 eV. Three slower ones hadn't ended, and neither search can find a mechanism that wasn't among its routes.", "On our structures, mostly of non-metals, VASP's single points repeated 133 of r²SCAN+rVV10's barriers to 0.008 eV on average (1% of their mean size), and 159 reaction energies to 0.012 eV (1%). A finer k-mesh moved such values by under 0.01 eV on average (under 1%), and by 0.17 eV at most.", "Energies are electronic ones, extrapolated to no smearing, with no zero-point, thermal or entropy terms and no spin–orbit coupling. They hold for this slab and coverage, and the slab's size wasn't varied for this case."], "reacting_bonds": {"site_and_mechanism": "at a SiH bonded to three Ge, with that group's own hydrogen", "bonds_to_form": ["H77–Cl82", "Zr81–Si53"], "bonds_to_break": ["Si53–H77"], "bonds_free_to_break_or_stay": ["Zr81–Cl82"]}, "outcome": "One saddle was found on the path. The path's largest rise is from the path's start to the products apart.", "values": [{"quantity": "barrier", "definition": "The energy of the saddle less that of the path's start.", "eV": {"r²SCAN+rVV10": 1.62, "CCSD(T) on a cluster": 1.75, "HSE06-D3(BJ)": 1.56, "rev-vdW-DF2": 1.56, "RPBE": 1.65, "ωB97M-V": 1.79}, "agreement": "The slab's 4 methods with dispersion span 0.23 eV, or 14% of r²SCAN+rVV10's value.", "zero_point_term_to_add_eV": {"r²SCAN+rVV10": -0.06}}, {"quantity": "saddle's energy from the gas", "definition": "The energy of the saddle less that of the reactants apart. It's negative where the saddle lies below the gas's level.", "eV": {"r²SCAN+rVV10": 1.12, "CCSD(T) on a cluster": 1.13, "HSE06-D3(BJ)": 0.81, "rev-vdW-DF2": 1.11, "RPBE": 2.13, "ωB97M-V": 1.17}, "agreement": "The slab's 4 methods with dispersion agree on the sign, and span 0.36 eV, or 32% of r²SCAN+rVV10's value. RPBE, without dispersion, has the same sign as r²SCAN+rVV10.", "zero_point_term_to_add_eV": {"r²SCAN+rVV10": -0.05}}, {"quantity": "reverse barrier", "definition": "The energy of the saddle less that of the path's end.", "eV": {"r²SCAN+rVV10": 0.19, "CCSD(T) on a cluster": 0.23, "HSE06-D3(BJ)": 0.19, "rev-vdW-DF2": 0.19, "RPBE": 0.21, "ωB97M-V": 0.23}, "agreement": "The slab's 4 methods with dispersion span 0.04 eV, or 21% of r²SCAN+rVV10's value.", "zero_point_term_to_add_eV": {"r²SCAN+rVV10": -0.06}}, {"quantity": "largest rise", "definition": "Each method's own largest rise from one state to a later one, between the reactants and the products, among the states that it calculated. In r²SCAN+rVV10 it's from the path's start to the products apart.", "eV": {"r²SCAN+rVV10": 1.86, "CCSD(T) on a cluster": 1.87, "HSE06-D3(BJ)": 1.77, "rev-vdW-DF2": 1.74, "RPBE": 2.13, "ωB97M-V": 1.96}, "agreement": "The slab's 4 methods with dispersion span 0.22 eV, or 12% of r²SCAN+rVV10's value.", "zero_point_term_to_add_eV": {"r²SCAN+rVV10": -0.05}}, {"quantity": "adsorption energy", "definition": "The energy of the path's start less that of the reactants apart. It's negative where the gas binds, before it reacts. Only places near the reacting sites were searched.", "eV": {"r²SCAN+rVV10": -0.51, "CCSD(T) on a cluster": -0.61, "HSE06-D3(BJ)": -0.75, "rev-vdW-DF2": -0.45, "RPBE": 0.48, "ωB97M-V": -0.63}, "agreement": "The slab's 4 methods with dispersion agree on the sign, and span 0.30 eV, or 59% of r²SCAN+rVV10's value. RPBE, without dispersion, has the opposite sign to r²SCAN+rVV10.", "zero_point_term_to_add_eV": {"r²SCAN+rVV10": 0.01}}, {"quantity": "reaction energy", "definition": "The energy of the products apart less that of the reactants apart. It's negative where the step releases energy. The surface after was relaxed from this path's end, and may not be in its lowest form.", "eV": {"r²SCAN+rVV10": 1.35, "CCSD(T) on a cluster": 1.25, "HSE06-D3(BJ)": 1.02, "rev-vdW-DF2": 1.29, "RPBE": 1.78, "ωB97M-V": 1.33}, "agreement": "The slab's 4 methods with dispersion agree on the sign, and span 0.33 eV, or 24% of r²SCAN+rVV10's value. RPBE, without dispersion, has the same sign as r²SCAN+rVV10.", "zero_point_term_to_add_eV": {"r²SCAN+rVV10": -0.04}}, {"quantity": "reaction energy before anything leaves", "definition": "The energy of the path's end less that of the reactants apart.", "eV": {"r²SCAN+rVV10": 0.93, "CCSD(T) on a cluster": 0.91, "HSE06-D3(BJ)": 0.62, "rev-vdW-DF2": 0.92, "RPBE": 1.92, "ωB97M-V": 0.94}, "agreement": "The slab's 4 methods with dispersion agree on the sign, and span 0.32 eV, or 34% of r²SCAN+rVV10's value. RPBE, without dispersion, has the same sign as r²SCAN+rVV10.", "zero_point_term_to_add_eV": {"r²SCAN+rVV10": 0.01}}, {"quantity": "desorption energy of what leaves", "definition": "The energy of the products apart less that of the path's end. It includes the surface's relaxation afterwards, and no barrier to it was searched for.", "eV": {"r²SCAN+rVV10": 0.43, "CCSD(T) on a cluster": 0.35, "HSE06-D3(BJ)": 0.4, "rev-vdW-DF2": 0.37, "RPBE": -0.14, "ωB97M-V": 0.39}, "agreement": "The slab's 4 methods with dispersion agree on the sign, and span 0.06 eV, or 14% of r²SCAN+rVV10's value. RPBE, without dispersion, has the opposite sign to r²SCAN+rVV10.", "zero_point_term_to_add_eV": {"r²SCAN+rVV10": -0.05}}], "rate_constants": {"about": "log₁₀ of rates in s⁻¹ over one saddle at one site, by harmonic transition-state theory. Each takes its method's energies, and r²SCAN+rVV10's quantum vibrations of the atoms that the zero-point terms cover, with those under 50 cm⁻¹ raised to that. The spread is that of the methods with dispersion. It isn't the whole error, since tunnelling, other paths, anharmonic motion and the other atoms' entropy are left out. None is given where a barrier is too low for the theory, or from a molecule that the method binds by under 3kT. They haven't been checked against measurements, and aren't rates of growth or etching.", "tables": [{"of": "From the gas over the saddle. It's for a free site and an ideal gas at 1 Torr, and holds while adsorbed molecules mostly desorb again. None is given where they would mostly fill the site. The products lie above this saddle, so the whole step can be far slower.", "rates": [{"celsius": 100, "log10_per_second": {"r²SCAN+rVV10": -13.6, "CCSD(T) on a cluster": -13.8, "HSE06-D3(BJ)": -9.5, "rev-vdW-DF2": -13.5, "RPBE": -27.3, "ωB97M-V": -14.3}, "spread_in_decades": 4.8}, {"celsius": 200, "log10_per_second": {"r²SCAN+rVV10": -10.3, "CCSD(T) on a cluster": -10.5, "HSE06-D3(BJ)": -7.0, "rev-vdW-DF2": -10.3, "RPBE": -21.1, "ωB97M-V": -10.8}, "spread_in_decades": 3.8}, {"celsius": 300, "log10_per_second": {"r²SCAN+rVV10": -8.1, "CCSD(T) on a cluster": -8.2, "HSE06-D3(BJ)": -5.4, "rev-vdW-DF2": -8.1, "RPBE": -17.0, "ωB97M-V": -8.5}, "spread_in_decades": 3.1}, {"celsius": 400, "log10_per_second": {"r²SCAN+rVV10": -6.5, "CCSD(T) on a cluster": -6.7, "HSE06-D3(BJ)": -4.3, "rev-vdW-DF2": -6.5, "RPBE": -14.1, "ωB97M-V": -6.9}, "spread_in_decades": 2.6}]}, {"of": "From the path's start over the saddle. The molecule can desorb instead, so this doesn't rank gases by how readily they react. The products lie above this saddle, so the whole step can be far slower.", "rates": [{"celsius": 100, "log10_per_second": {"r²SCAN+rVV10": -8.2, "CCSD(T) on a cluster": -9.9, "HSE06-D3(BJ)": -7.4, "rev-vdW-DF2": -7.4, "RPBE": null, "ωB97M-V": -10.5}, "spread_in_decades": 3.1}, {"celsius": 200, "log10_per_second": {"r²SCAN+rVV10": -3.6, "CCSD(T) on a cluster": -5.0, "HSE06-D3(BJ)": -3.0, "rev-vdW-DF2": -3.0, "RPBE": null, "ωB97M-V": -5.5}, "spread_in_decades": 2.5}, {"celsius": 300, "log10_per_second": {"r²SCAN+rVV10": -0.7, "CCSD(T) on a cluster": -1.8, "HSE06-D3(BJ)": -0.1, "rev-vdW-DF2": -0.1, "RPBE": null, "ωB97M-V": -2.2}, "spread_in_decades": 2.1}, {"celsius": 400, "log10_per_second": {"r²SCAN+rVV10": 1.4, "CCSD(T) on a cluster": 0.5, "HSE06-D3(BJ)": 1.9, "rev-vdW-DF2": 1.9, "RPBE": null, "ωB97M-V": 0.1}, "spread_in_decades": 1.8}]}, {"of": "Backwards from the path's end over the saddle. The molecule can desorb instead, so this doesn't rank gases by how readily they react.", "rates": [{"celsius": 100, "log10_per_second": {"r²SCAN+rVV10": 11.0, "CCSD(T) on a cluster": 10.6, "HSE06-D3(BJ)": 11.0, "rev-vdW-DF2": 11.0, "RPBE": null, "ωB97M-V": 10.6}, "spread_in_decades": 0.4}, {"celsius": 200, "log10_per_second": {"r²SCAN+rVV10": 11.5, "CCSD(T) on a cluster": 11.1, "HSE06-D3(BJ)": 11.5, "rev-vdW-DF2": 11.5, "RPBE": null, "ωB97M-V": 11.1}, "spread_in_decades": 0.4}, {"celsius": 300, "log10_per_second": {"r²SCAN+rVV10": 11.8, "CCSD(T) on a cluster": 11.5, "HSE06-D3(BJ)": 11.8, "rev-vdW-DF2": 11.8, "RPBE": null, "ωB97M-V": 11.5}, "spread_in_decades": 0.3}, {"celsius": 400, "log10_per_second": {"r²SCAN+rVV10": 12.0, "CCSD(T) on a cluster": 11.8, "HSE06-D3(BJ)": 12.0, "rev-vdW-DF2": 12.0, "RPBE": null, "ωB97M-V": 11.7}, "spread_in_decades": 0.3}]}]}, "notes": ["A separate search over sites and conformers found no product of this equation alone that lies more than 0.05 eV below this path's."], "states": {"about": "All of these are r²SCAN+rVV10's, unless a key names another method. An atom's number is its place in the cell, and a bonded neighbour is any atom within about 1.3 times the sum of the covalent radii, which at a saddle can be a mere contact. Energies count from the surface before the step, with any arriving gas far away. An imaginary wavenumber is from DFT's curvature along a direction that the optimiser's model gave, so its size is a lower limit. Stiff vibrations are the harmonic ones above 1300 cm⁻¹, of the atoms around the reacting bonds alone. Bader's charges are left out where their basins were doubtful, and on a slab with covalent bonds between like atoms, where their signs can mislead. Löwdin's are on another scale, and are too positive by the electrons that their orbitals miss, as their mean shows. A slab's gap and edges are those of the whole thin slab at its k-points, surface states and underside included, so they aren't the material's own. Those points omit Γ, so they can overstate even the slab's gap, and serve only to compare states. Where a molecule has no bound empty level, its LUMO is a state of its box. The dipole is the whole cell's, and is positive where its positive end is on top.", "in_order": [{"state": "the surface before the step", "is": "a minimum", "lengths_Å": {"Si53–H77": 1.49}, "stiff_vibrations_per_cm": [2062, 2160], "bonded_neighbours_Å": {"Si53": "H77 1.49, Ge46 2.38, Ge45 2.39, Ge50 2.44", "H77": "Si53 1.49"}, "loewdin_charges_e": {"Si53": 0.23, "H77": -0.05, "mean of all atoms": 0.03}, "gap_eV": {"r²SCAN+rVV10": 1.68, "HSE06-D3(BJ)": 2.07}, "band_edges_from_the_vacuum_eV": {"r²SCAN+rVV10": {"highest_filled": -5.06, "lowest_empty": -3.38}, "HSE06-D3(BJ)": {"highest_filled": -5.27, "lowest_empty": -3.2}}, "dipole_e_Å": 0.01}, {"state": "the arriving gas", "is": "a molecule of ZrCl₄", "lengths_Å": {"Zr81–Cl82": 2.32}, "bonded_neighbours_Å": {"Zr81": "Cl82 2.32, Cl83 2.32, Cl85 2.32, Cl84 2.32", "Cl82": "Zr81 2.32"}, "loewdin_charges_e": {"Zr81": 1.23, "Cl82": -0.27, "mean of all atoms": 0.03}, "homo_lumo_gap_eV": {"r²SCAN+rVV10": 5.3, "HSE06-D3(BJ)": 6.2}}, {"state": "the path's start", "is": "a minimum", "energy_eV": -0.51, "lengths_Å": {"H77–Cl82": 2.95, "Zr81–Si53": 3.8, "Si53–H77": 1.51, "Zr81–Cl82": 2.34}, "stiff_vibrations_per_cm": [2063, 2074], "bonded_neighbours_Å": {"Si53": "H77 1.51, Ge46 2.38, Ge45 2.39, Ge50 2.44", "H77": "Si53 1.51, Zr81 2.35", "Zr81": "Cl83 2.33, Cl85 2.34, Cl82 2.34, Cl84 2.34, H77 2.35", "Cl82": "Zr81 2.34"}, "loewdin_charges_e": {"Si53": 0.27, "H77": -0.14, "Zr81": 1.2, "Cl82": -0.28, "mean of all atoms": 0.03}, "gap_eV": {"r²SCAN+rVV10": 1.66, "HSE06-D3(BJ)": 2.05}, "dipole_e_Å": -0.24, "other_bonds_since_the_reactants": "H77–Zr81 formed"}, {"state": "the saddle", "is": "a saddle", "energy_eV": 1.12, "lengths_Å": {"H77–Cl82": 1.35, "Zr81–Si53": 2.76, "Si53–H77": 2.27, "Zr81–Cl82": 2.8}, "angles_deg": {"Si53–H77–Cl82": 146, "Zr81–Cl82–H77": 71, "H77–Si53–Zr81": 64, "Cl82–Zr81–Si53": 77}, "imaginary_wavenumber_per_cm": 270, "stiff_vibrations_per_cm": [1999, 2071], "bonded_neighbours_Å": {"Si53": "Ge46 2.41, Ge45 2.44, Ge50 2.46, Zr81 2.76", "H77": "Cl82 1.35", "Zr81": "Cl85 2.34, Cl83 2.34, Cl84 2.34, Cl82 2.80, Si53 2.76", "Cl82": "H77 1.35, Zr81 2.80"}, "loewdin_charges_e": {"Si53": -0.16, "H77": 0.21, "Zr81": 1.12, "Cl82": -0.1, "mean of all atoms": 0.03}, "gap_eV": {"r²SCAN+rVV10": 1.61, "HSE06-D3(BJ)": 2.06}, "dipole_e_Å": -0.24}, {"state": "the path's end", "is": "a minimum", "energy_eV": 0.93, "lengths_Å": {"H77–Cl82": 1.33, "Zr81–Si53": 2.71, "Si53–H77": 3.61, "Zr81–Cl82": 2.84}, "stiff_vibrations_per_cm": [2067, 2230], "bonded_neighbours_Å": {"Si53": "Ge46 2.40, Ge45 2.41, Ge50 2.46, Zr81 2.71", "H77": "Cl82 1.33", "Zr81": "Cl85 2.34, Cl83 2.35, Cl84 2.35, Cl82 2.84, Si53 2.71", "Cl82": "H77 1.33, Zr81 2.84"}, "loewdin_charges_e": {"Si53": -0.13, "H77": 0.24, "Zr81": 1.1, "Cl82": -0.09, "mean of all atoms": 0.03}, "gap_eV": {"r²SCAN+rVV10": 1.61, "HSE06-D3(BJ)": 2.05}, "dipole_e_Å": -0.21}, {"state": "the surface after the step", "is": "a minimum", "lengths_Å": {"Zr81–Si53": 2.67}, "stiff_vibrations_per_cm": [2062], "bonded_neighbours_Å": {"Si53": "Ge46 2.40, Ge45 2.40, Ge50 2.46, Zr81 2.67", "Zr81": "Cl83 2.32, Cl85 2.33, Cl84 2.33, Si53 2.67"}, "loewdin_charges_e": {"Si53": -0.14, "Zr81": 1.12, "mean of all atoms": 0.03}, "gap_eV": {"r²SCAN+rVV10": 1.49, "HSE06-D3(BJ)": 1.95}, "band_edges_from_the_vacuum_eV": {"r²SCAN+rVV10": {"highest_filled": -5.22, "lowest_empty": -3.73}, "HSE06-D3(BJ)": {"highest_filled": -5.42, "lowest_empty": -3.47}}, "dipole_e_Å": -0.09}, {"state": "the leaving gas", "is": "a molecule of HCl", "lengths_Å": {"H77–Cl82": 1.28}, "stiff_vibrations_per_cm": [2972], "bonded_neighbours_Å": {"H77": "Cl82 1.28", "Cl82": "H77 1.28"}, "loewdin_charges_e": {"H77": 0.28, "Cl82": -0.19, "mean of all atoms": 0.05}, "homo_lumo_gap_eV": {"r²SCAN+rVV10": 7.77, "HSE06-D3(BJ)": 8.29}}]}, "structures": {"about": "Positions in Å of the reacting groups and the atoms that hold them, with the vacuum along +z. The slab is periodic in its plane, so two bonded atoms may be printed a cell apart. The minima and saddles are r²SCAN+rVV10's.", "the path's start": "Ge45 9.62 4.22 13.86; Ge46 12.37 7.00 13.92; Ge50 8.78 7.80 15.12; Si53 10.51 6.07 15.07; H77 10.84 5.69 16.49; Zr81 11.94 4.66 18.29; Cl82 10.96 2.83 17.20; Cl83 12.95 3.68 20.14; Cl84 13.75 5.62 17.15; Cl85 10.43 6.18 19.23", "the saddle": "Ge45 9.62 4.25 13.84; Ge46 12.34 6.98 13.94; Ge50 8.76 7.79 15.11; Si53 10.50 6.06 15.21; H77 10.69 3.95 16.03; Zr81 11.36 5.82 17.83; Cl82 11.18 3.15 17.01; Cl83 9.86 5.13 19.49; Cl84 13.67 5.44 17.99; Cl85 11.19 8.14 18.05", "the path's end": "Ge45 9.65 4.26 13.84; Ge46 12.33 6.98 13.94; Ge50 8.79 7.78 15.11; Si53 10.52 6.04 15.20; H77 9.67 2.94 16.85; Zr81 11.09 5.72 17.83; Cl82 10.97 2.97 17.13; Cl83 9.15 5.14 19.03; Cl84 13.31 5.06 18.25; Cl85 11.19 8.03 18.16"}, "run_times": ["search for the step's paths with the learned potential PET-MAD and D3(BJ) (85 atoms): 1,283 s on 16 vCPUs (AMD EPYC).", "first guesses at the step's saddles with the learned potential PET-MAD and D3(BJ) (85 atoms): 298 s on 16 vCPUs (AMD EPYC).", "searches for saddles and their ends with a learned potential, and not DFT, 3 runs (85 atoms): 5 to 54 s each on one shared H100.", "turning groups about their bonds, with no energies: 2 s on 4 vCPUs (AMD EPYC).", "relaxations with a learned potential, and not DFT, 2 runs (83 to 85 atoms): 4 to 17 s each on one shared H100.", "checks of the proposed structures with the learned potential PET-MAD and D3(BJ), 2 runs (85 atoms): 17 to 56 s each on 8 vCPUs (AMD EPYC).", "r²SCAN+rVV10 relaxation in our DFT code, with the learned potential PET-MAD choosing the steps, 9 runs (80 to 85 atoms): 45 to 225 s each on 16 vCPUs (AMD EPYC, Intel Xeon).", "r²SCAN+rVV10 single point in our DFT code, with a search for lower electronic states, 12 runs (80 to 85 atoms): 95 to 819 s each on 16 vCPUs (AMD EPYC, Intel Xeon, Intel Xeon 6975P-C).", "r²SCAN+rVV10 relaxation of a molecule in our DFT code, with the learned potential PET-MAD choosing the steps, 2 runs (2 to 5 atoms): 17 to 32 s each on 8 vCPUs (AMD EPYC, Intel Xeon).", "r²SCAN+rVV10 single point of a molecule in our DFT code, with a search for lower electronic states, 2 runs (2 to 5 atoms): 22 to 25 s each on 8 vCPUs (AMD EPYC, AMD EPYC 9755).", "r²SCAN+rVV10 search for saddles and their ends in our DFT code, with the learned potential PET-MAD choosing the steps (85 atoms): 2,220 s on 16 vCPUs (Intel Xeon).", "search for the lowest product with the learned potential PET-MAD and D3(BJ) (85 atoms): 137 s on 16 vCPUs (AMD EPYC).", "rev-vdW-DF2 single point of a molecule in our DFT code, with a search for lower electronic states, 2 runs (2 to 5 atoms): 15 to 25 s each on 8 vCPUs (AMD EPYC, Intel Xeon).", "RPBE single point of a molecule in our DFT code, with a search for lower electronic states, 2 runs (2 to 5 atoms): 9 to 14 s each on 8 vCPUs (AMD EPYC, Intel Xeon).", "HSE06-D3(BJ) single point of a molecule in our DFT code, with a search for lower electronic states, 2 runs (2 to 5 atoms): 16 to 25 s each on 8 vCPUs (AMD EPYC, Intel Xeon).", "ωB97M-V single point of a molecule in our DFT code, with a search for lower electronic states, 2 runs (2 to 5 atoms): 42 to 55 s each on 8 vCPUs (AMD EPYC, Intel Xeon).", "rev-vdW-DF2 single point in our DFT code, with a search for lower electronic states (80 atoms): 52 s on 16 vCPUs (AMD EPYC).", "RPBE single point in our DFT code, with a search for lower electronic states (80 atoms): 60 s on 16 vCPUs (AMD EPYC).", "HSE06-D3(BJ) single point in our DFT code, with a search for lower electronic states (80 atoms): 22 s on one H200.", "ωB97M-V single point in our DFT code, with a search for lower electronic states (80 atoms): 41 s on one H200.", "rev-vdW-DF2 single points on 4 structures in our DFT code, with a search for lower electronic states (85 atoms): 391 s on 16 vCPUs (Intel Xeon 6975P-C).", "RPBE single points on 4 structures in our DFT code, with a search for lower electronic states (85 atoms): 234 s on 16 vCPUs (AMD EPYC).", "HSE06-D3(BJ) single points on 4 structures in our DFT code, with a search for lower electronic states (85 atoms): 71 s on one H100.", "ωB97M-V single points on 4 structures in our DFT code, with a search for lower electronic states (85 atoms): 198 s on one H100.", "r²SCAN+rVV10 force constants by finite differences in our DFT code, 5 runs (80 to 85 atoms): 493 to 1,113 s each on 16 vCPUs (AMD EPYC, Intel Xeon 6975P-C).", "r²SCAN+rVV10 force constants by finite differences in our DFT code, 2 runs (2 to 5 atoms): 36 to 104 s each on 8 vCPUs (AMD EPYC, Intel Xeon).", "single points of a molecule or a capped cluster in HSE06-D3(BJ), ωB97M-V, r²SCAN+rVV10, in a triple-zeta basis, in our DFT code, 7 runs (2 to 19 atoms): 8 to 123 s each on 8 vCPUs (AMD EPYC, AMD EPYC 9755, Intel Xeon).", "CCSD(T) of a molecule or a capped cluster in a triple-zeta basis, with MP2 in a quadruple-zeta one, in our DFT code, 2 runs (5 to 14 atoms): 31 to 35 s each on 16 vCPUs (AMD EPYC).", "CCSD(T) of a molecule or a capped cluster in a triple-zeta basis, with MP2 in a quadruple-zeta one, in our DFT code, 4 runs (17 to 19 atoms): 80 to 166 s each on 32 vCPUs (AMD EPYC, AMD EPYC 9755, Intel Xeon).", "CCSD(T) of a molecule or a capped cluster in a triple-zeta basis, with MP2 in a quadruple-zeta one, in our DFT code (2 atoms): 11 s on 8 vCPUs (Intel Xeon)."]}